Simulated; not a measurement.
{"formula": "Ti4NiAl11", "space_group": "P4mm", "property": "Bader charges", "method": {"name": "r²SCAN, with Bader's analysis of the density", "program": "our DFT code", "known_error": "In our tests on over 100 crystals, our DFT code's and VASP's mean charges of an element differed by 0.01 e in the median, and by about 0.3 e at most, in perchlorates, where our DFT code's match a calculation with all the electrons."}, "notes": ["Sites are numbered by element in the order of the structure's list, and are given only where an element's atoms differ by 0.05 e or more.", "A Bader charge is not an oxidation state: in a salt it's usually smaller, and in an alloy it also counts how the atoms share the space.", "Our own script averages the atoms' charges, and gives any maximum of the density on a bond between two like atoms of a non-metal or metalloid to those atoms.", "Electrons between the atoms, as in an electride, count as an atom's unless the density has a maximum there.", "The remaining notes are on the crystal's structure and ground state.", "r²SCAN can give a metal moments that are too large, or that the real one lacks, and can choose the wrong order."], "caution": "The crystal's structure or ground state is in some doubt; see the notes after the results.", "structure": {"cell": {"a": 3.879, "c": 16.181}, "sites": [["Ti", "1a", 0, 0, 0], ["Ti", "1a", 0, 0, 0.2404], ["Ti", "1b", 0.5, 0.5, 0.4984], ["Ti", "1b", 0.5, 0.5, 0.7315], ["Ni", "1a", 0, 0, 0.4951], ["Al", "1a", 0, 0, 0.7396], ["Al", "1b", 0.5, 0.5, 0.2534], ["Al", "1b", 0.5, 0.5, 0.9939], ["Al", "2c", 0.5, 0, 0.1213], ["Al", "2c", 0.5, 0, 0.3793], ["Al", "2c", 0.5, 0, 0.6095], ["Al", "2c", 0.5, 0, 0.8659]], "relaxed_in": "r²SCAN", "starting_structure": "a calculated one from the Materials Project"}, "values": {"mean_charges_e": {"Ti": 0.92, "Ni": -1.38, "Al": -0.21}, "charges_of_unlike_sites_e": {"Ti1": 0.89, "Ti2": 0.87, "Ti3": 1.0, "Ti4": 0.9, "Al1": -0.33, "Al2": -0.24, "Al3": -0.27, "Al4": -0.39, "Al5": -0.04, "Al6": -0.02, "Al7": -0.27}, "mean_basin_volumes_Å3": {"Ti": 11.9, "Ni": 17.9, "Al": 16.2}}, "ground_state": {"method": "r²SCAN", "program": "our DFT code", "energy_above_hull_meV_per_atom": 58, "magnetic_order": "antiferromagnetic", "kind_of_order_is_decided_in_this_method": false}, "notes_on_the_results": {"notes": ["The remaining notes are on the crystal's structure and ground state.", "The magnetic order is undecided, since the lowest states are too close to rank with confidence."]}, "run_times": {"this_property": ["Our DFT code, r²SCAN single point with Bader charges (32 atoms, 196 k-points, spin-polarised): 82 s on 16 vCPUs (AMD EPYC)."]}}